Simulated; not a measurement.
{"material": "amorphous SiO₂/largely crystalline HfO₂ with an oxide layer of 75% Li and 25% Y", "family": "dipole layers between amorphous silica and largely crystalline hafnia", "design": {"dopant": "Y", "codopant": "Li", "share": 75}, "added_cations_1e14_per_cm2": {"Li": 5.44, "Y": 1.81}, "method": "Learned potentials made this structure. NEP89 quenched the two films, and PET-MAD relaxed them, and then, with every mass set to 25 u, melted the middle of the stack at 5000 K, held it at 3200 K for 4.5 ps, cooled it to 1400 K in 9 ps and then to 100 K, and relaxed it. r²SCAN at 500 eV (PAW, Γ point, dipole correction) then relaxed it for up to 12 steps, towards 0.12 eV/Å. Atoms tagged 0 stayed where the potentials put them, and those tagged 2 moved as one body. The undoped stacks' and crystalline oxides' values were calculated beforehand in the DFT code, with the same PAW files. A threshold shift is the vacuum step of a blank, which is the same stack with a layer of HfO₂, less this stack's.", "check_against_measurements": "This method missed its check: for six elements, differences between mean shifts were 0.32 V off, where 0.25 was allowed and predicting no change gives 0.44. That supports a large change's direction, and not its size. The other quantities are unchecked. No measured shift was compared for Li. Measured with Y alone, in other stacks: −0.14 V for 0.1 nm of its oxide, and −0.22 V for 0.7 nm (Zheng et al., IEEE Transactions on Electron Devices, 2022).", "limits": "There is no silicon channel, gate metal or fixed charge, and the layer was put at the interface by hand. The potentials have no explicit long-range electrostatics. PET-MAD's energies favour large dipoles more than r²SCAN's do, so it probably exaggerates differences between layers. The slab's free faces can set its gap. The melt's height is fixed by an assumed volume for each oxide, which the added thickness mostly repeats.", "note": "This is one small glass. Its step scatters from glass to glass by 0.6 to 1.2 V, depending on the layer, so only the mean of many is a prediction. A state's shares are as the DFT code divides it among the atoms, and another division would give other shares.", "zero_of_the_shifts": "The blank only adds HfO₂ to HfO₂, which should shift nothing, yet its vacuum step lies 0.26 ± 0.05 V from that of the stack with no layer, for an unknown cause. So the zero of these shifts is unsure by about that much, and those from the blank were mostly more negative than the measured ones.", "threshold_shift_of_all_cells_V": {"mean": -0.751, "standard_error": 0.082, "cells": 127, "mean_from_the_stack_with_no_layer": -0.49}, "r2SCAN": {"vacuum_step_hafnia_less_silica_eV": -1.365, "slab_gap_eV": 4.16, "highest_filled_state_shares": {"O": 0.94, "Si": 0.03, "Hf": 0.02, "Y": 0.0, "Li": 0.01}, "lowest_empty_state_shares": {"O": 0.39, "Si": 0.0, "Hf": 0.61, "Y": 0.0, "Li": 0.0}, "threshold_shift_V": -0.28, "largest_force_left_eV_per_angstrom": 0.038, "dopants": {"Li": {"effective_coordination_number": 2.63, "oxygen_bond_angstrom": 1.916, "share_of_its_oxygens_on_Si": 0.64, "share_of_its_oxygens_on_Hf": 0.5}, "Y": {"effective_coordination_number": 5.01, "oxygen_bond_angstrom": 2.209, "share_of_its_oxygens_on_Si": 0.5, "share_of_its_oxygens_on_Hf": 0.6}}, "Si_O_Si_bridges": 42, "oxygens_on_one_Si": 12, "O_O_bonds": 0}, "structure_from_the_learned_potentials": {"cell_angstrom": [10.5, 10.5, 28.0], "elements": "O O O O O O Si Si Si O O O Si O Si Si Si Si O O O O O Si O O O Si O O Si O O O Si O O O Si O O Si O O O O O Si Si O Si O O O O O Si O O Si O Si O Si Si Si O O Si O O O O Hf Hf O Hf Hf O O Hf O O O Hf O O O O O O O Hf O Hf O O O O O Hf Hf O O O Hf Hf Hf O Hf O Hf O O O Hf O Hf O O O O O Hf O O O O O Hf O O Hf O Hf O O O Hf O O Hf Hf O Y O O Li Li Li O Li Y O O Li O Li", "tags": "11001100000011010001100001110101101101101100000100001011100001010101011112222112122221212122212121222122211211112112121221211112221211111111221211111111111111", "positions_angstrom": [[0.42, 8.52, 12.604], [3.118, 5.057, 10.782], [2.245, 6.961, 6.197], [9.739, 0.756, 5.411], [6.616, 0.533, 12.822], [6.868, 10.149, 10.421], [4.377, 3.445, 6.979], [8.325, 4.834, 6.759], [2.793, 5.748, 7.126], [3.972, 4.904, 6.346], [1.731, 2.239, 9.049], [9.006, 8.667, 5.738], [5.088, 0.271, 13.332], [3.495, 7.18, 13.672], [6.05, 4.673, 8.987], [7.67, 0.439, 11.58], [5.438, 9.182, 6.815], [8.047, 7.608, 6.535], [8.058, 1.578, 7.181], [1.94, 2.844, 11.875], [3.765, 7.605, 10.946], [2.16, 9.079, 7.948], [0.265, 2.458, 6.987], [9.608, 6.411, 8.77], [4.755, 3.789, 8.539], [7.028, 3.983, 10.045], [5.736, 6.768, 12.595], [0.198, 9.765, 11.675], [3.973, 8.956, 6.14], [8.926, 4.217, 11.928], [6.451, 1.424, 7.059], [8.035, 1.959, 11.201], [3.458, 7.187, 16.322], [10.213, 9.863, 7.618], [9.727, 5.623, 11.845], [0.809, 5.255, 12.027], [1.187, 9.284, 5.54], [5.442, 5.971, 9.723], [2.239, 1.525, 12.864], [9.506, 5.06, 7.872], [9.471, 6.172, 10.335], [2.57, 7.476, 14.986], [5.422, 9.258, 8.458], [1.712, 4.614, 7.597], [3.032, 2.526, 6.865], [6.487, 8.022, 6.408], [5.645, 2.652, 6.347], [3.866, 6.261, 9.968], [9.346, 2.083, 6.321], [3.34, 6.514, 8.438], [2.411, 8.58, 6.412], [6.914, 4.845, 7.606], [3.847, 1.223, 12.826], [8.411, 7.38, 8.144], [0.668, 9.479, 10.096], [9.137, 10.246, 11.753], [2.222, 4.469, 12.057], [0.404, 7.352, 8.541], [8.251, 6.157, 5.822], [1.647, 2.975, 7.62], [6.047, 0.08, 6.255], [4.483, 7.741, 12.469], [5.942, 1.275, 8.592], [7.539, 3.476, 11.504], [10.173, 9.781, 5.997], [5.564, 10.486, 9.51], [8.738, 3.546, 5.837], [4.181, 0.274, 10.21], [0.667, 8.96, 8.562], [6.436, 3.662, 12.632], [9.041, 6.423, 15.448], [1.242, 0.507, 11.999], [5.291, 6.966, 18.188], [2.042, 4.337, 21.057], [9.039, 4.331, 21.063], [0.29, 0.196, 20.765], [0.295, 6.921, 22.158], [7.098, 8.062, 18.466], [5.55, 9.433, 18.918], [7.293, 5.446, 20.778], [9.112, 10.334, 16.835], [7.293, 0.197, 20.772], [5.544, 5.777, 22.589], [0.274, 2.917, 20.574], [3.791, 1.668, 22.158], [7.636, 6.236, 17.925], [2.04, 0.528, 22.575], [1.949, 4.131, 18.89], [5.539, 2.965, 22.543], [2.065, 9.373, 19.018], [2.05, 8.221, 22.521], [3.809, 8.17, 20.57], [0.286, 1.669, 22.157], [3.801, 9.742, 16.954], [3.8, 6.923, 22.158], [0.378, 3.996, 16.717], [9.046, 8.218, 22.535], [7.381, 3.874, 16.861], [2.046, 5.781, 22.581], [2.034, 2.967, 22.524], [5.545, 9.582, 21.054], [0.484, 8.109, 18.543], [9.042, 0.523, 22.583], [3.794, 0.197, 20.763], [5.55, 8.219, 22.533], [7.446, 2.526, 18.396], [5.658, 0.101, 16.84], [5.545, 4.332, 21.066], [9.231, 9.368, 15.067], [3.735, 2.932, 18.467], [1.326, 6.423, 15.237], [5.825, 5.235, 17.28], [5.536, 0.522, 22.581], [9.103, 3.949, 18.823], [1.797, 8.87, 14.824], [7.289, 1.669, 22.165], [5.313, 1.708, 18.053], [9.041, 9.582, 21.056], [3.803, 4.416, 17.028], [9.048, 5.775, 22.587], [3.799, 2.918, 20.577], [7.469, 1.086, 16.859], [3.797, 5.445, 20.773], [0.271, 2.581, 18.312], [0.421, 9.296, 17.015], [5.616, 4.053, 18.965], [10.438, 1.351, 16.529], [9.032, 2.966, 22.541], [7.287, 2.916, 20.58], [2.043, 9.586, 21.05], [8.97, 9.024, 18.699], [0.291, 5.443, 20.772], [3.728, 8.307, 18.364], [9.144, 1.397, 18.7], [9.081, 5.19, 16.956], [5.961, 5.858, 15.388], [3.041, 4.517, 13.41], [5.134, 0.367, 14.94], [1.924, 5.469, 17.189], [2.249, 6.889, 18.557], [0.289, 8.168, 20.572], [7.297, 6.922, 22.165], [10.231, 7.806, 14.411], [7.299, 8.167, 20.575], [5.096, 4.963, 13.621], [6.911, 8.983, 16.699], [1.756, 1.62, 14.384], [3.466, 1.908, 9.633], [5.341, 7.608, 15.751], [0.806, 2.002, 10.536], [4.712, 9.284, 12.793], [3.064, 9.356, 10.048], [1.908, 0.2, 16.158], [9.21, 6.633, 12.969], [2.212, 1.745, 17.903], [0.492, 2.684, 15.27], [0.021, 6.329, 17.785], [7.659, 6.426, 14.131]]}, "structure_after_r2SCAN": {"cell_angstrom": [10.5, 10.5, 28.0], "elements": "O O O O O O Si Si Si O O O Si O Si Si Si Si O O O O O Si O O O Si O O Si O O O Si O O O Si O O Si O O O O O Si Si O Si O O O O O Si O O Si O Si O Si Si Si O O Si O O O O Hf Hf O Hf Hf O O Hf O O O Hf O O O O O O O Hf O Hf O O O O O Hf Hf O O O Hf Hf Hf O Hf O Hf O O O Hf O Hf O O O O O Hf O O O O O Hf O O Hf O Hf O O O Hf O O Hf Hf O Y O O Li Li Li O Li Y O O Li O Li", "tags": "11001100000011010001100001110101101101101100000100001011100001010101011112222112122221212122212121222122211211112112121221211112221211111111221211111111111111", "positions_angstrom": [[0.443, 8.574, 12.581], [3.224, 5.101, 10.836], [2.245, 6.961, 6.197], [9.739, 0.756, 5.411], [6.588, 0.58, 12.754], [6.895, 10.159, 10.387], [4.377, 3.445, 6.979], [8.325, 4.834, 6.759], [2.793, 5.748, 7.126], [3.972, 4.904, 6.346], [1.731, 2.239, 9.049], [9.006, 8.667, 5.738], [5.05, 0.326, 13.23], [3.448, 7.126, 13.425], [6.05, 4.673, 8.987], [7.682, 0.461, 11.547], [5.438, 9.182, 6.815], [8.047, 7.608, 6.535], [8.058, 1.578, 7.181], [1.938, 2.887, 11.806], [3.808, 7.679, 10.825], [2.16, 9.079, 7.948], [0.265, 2.458, 6.987], [9.608, 6.411, 8.77], [4.755, 3.789, 8.539], [7.052, 3.992, 10.026], [5.782, 6.869, 12.498], [0.197, 9.801, 11.639], [3.973, 8.956, 6.14], [8.967, 4.241, 11.92], [6.451, 1.424, 7.059], [8.077, 1.979, 11.183], [3.876, 7.526, 15.999], [10.213, 9.863, 7.618], [9.78, 5.649, 11.836], [0.864, 5.289, 11.97], [1.187, 9.284, 5.54], [5.476, 5.996, 9.693], [2.217, 1.567, 12.79], [9.506, 5.06, 7.872], [9.472, 6.187, 10.333], [2.742, 7.534, 14.85], [5.422, 9.258, 8.458], [1.712, 4.614, 7.597], [3.032, 2.526, 6.865], [6.487, 8.022, 6.408], [5.645, 2.652, 6.347], [3.907, 6.287, 9.944], [9.346, 2.083, 6.321], [3.34, 6.514, 8.438], [2.411, 8.58, 6.412], [6.914, 4.845, 7.606], [3.822, 1.281, 12.708], [8.411, 7.38, 8.144], [0.659, 9.491, 10.076], [9.135, 10.26, 11.722], [2.259, 4.492, 12.057], [0.404, 7.352, 8.541], [8.251, 6.157, 5.822], [1.647, 2.975, 7.62], [6.047, 0.08, 6.255], [4.498, 7.797, 12.35], [5.942, 1.275, 8.592], [7.585, 3.498, 11.478], [10.173, 9.781, 5.997], [5.576, 10.49, 9.504], [8.738, 3.546, 5.837], [4.192, 0.257, 10.207], [0.667, 8.96, 8.562], [6.465, 3.682, 12.59], [9.117, 6.526, 15.429], [1.207, 0.575, 11.927], [5.22, 6.918, 18.162], [1.942, 4.283, 20.825], [8.939, 4.277, 20.831], [0.19, 0.142, 20.533], [0.195, 6.866, 21.926], [7.014, 8.016, 18.27], [5.497, 9.42, 18.686], [7.193, 5.392, 20.546], [8.955, 10.227, 16.6], [7.193, 0.143, 20.54], [5.444, 5.723, 22.357], [0.174, 2.863, 20.342], [3.691, 1.614, 21.926], [7.534, 6.199, 17.749], [1.94, 0.474, 22.343], [1.86, 4.082, 18.704], [5.438, 2.911, 22.311], [1.912, 9.299, 18.75], [1.95, 8.166, 22.289], [3.709, 8.116, 20.338], [0.186, 1.615, 21.925], [3.676, 9.937, 16.914], [3.7, 6.869, 21.926], [0.205, 3.881, 16.489], [8.945, 8.164, 22.303], [7.256, 3.853, 16.671], [1.946, 5.727, 22.349], [1.933, 2.913, 22.292], [5.445, 9.528, 20.822], [0.398, 7.991, 18.282], [8.941, 0.468, 22.351], [3.694, 0.143, 20.531], [5.45, 8.165, 22.301], [7.317, 2.507, 18.19], [5.576, 0.087, 16.699], [5.444, 4.278, 20.834], [9.087, 9.463, 14.763], [3.646, 2.904, 18.249], [1.544, 6.46, 15.232], [5.69, 5.276, 17.089], [5.436, 0.468, 22.349], [8.992, 3.906, 18.624], [1.91, 8.896, 14.665], [7.189, 1.615, 21.933], [5.247, 1.697, 17.892], [8.94, 9.528, 20.824], [3.7, 4.414, 16.814], [8.948, 5.721, 22.355], [3.699, 2.864, 20.345], [7.391, 1.051, 16.67], [3.697, 5.39, 20.541], [0.127, 2.494, 18.148], [0.236, 8.966, 16.582], [5.514, 4.033, 18.74], [10.346, 1.195, 16.412], [8.932, 2.912, 22.309], [7.187, 2.861, 20.348], [1.943, 9.532, 20.818], [8.904, 8.988, 18.47], [0.191, 5.389, 20.54], [3.675, 8.311, 18.089], [9.008, 1.37, 18.551], [8.951, 5.141, 16.796], [6.072, 5.863, 15.214], [3.055, 4.458, 13.424], [5.057, 0.439, 14.829], [1.738, 5.285, 16.977], [2.216, 6.894, 18.056], [0.189, 8.114, 20.34], [7.197, 6.868, 21.933], [10.294, 7.947, 14.422], [7.199, 8.113, 20.343], [5.107, 5.028, 13.473], [6.861, 8.953, 16.485], [1.72, 1.622, 14.307], [3.412, 1.889, 9.742], [5.7, 7.729, 15.332], [0.733, 2.073, 10.512], [4.675, 9.321, 12.76], [3.147, 9.316, 9.836], [1.807, 0.154, 16.036], [9.314, 6.654, 12.975], [2.096, 1.739, 17.733], [0.289, 2.53, 15.099], [-0.064, 6.125, 17.762], [7.778, 6.402, 14.048]]}, "run_times": ["melt and quench of 2 cells with the learned potential PET-MAD, 64 runs (158 atoms): 1,985 to 5,179 s each on 4 vCPUs (AMD EPYC, Intel Xeon).", "r²SCAN relaxation, 127 runs (158 atoms): 90 to 595 s each on 16 vCPUs (AMD EPYC, Intel Xeon).", "HSE06 single point, 4 runs (158 atoms): 403 to 1,016 s each on 16 vCPUs (AMD EPYC, Intel Xeon)."]}